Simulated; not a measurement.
{"formula": "Li2TaNbO6", "space_group": "R3", "property": "shifts of the vibrations at Γ with pressure", "method": {"name": "harmonic modes at Γ, from force constants by perturbation theory in r²SCAN, in cells with 2% less and more volume, with the shape and atoms relaxed", "program": "The DFT code, with our own scripts for the modes and their slopes", "known_error": "In our tests on 14 insulators without moments, half of 62 measured slopes, all under 10 cm⁻¹ per GPa, were met within 0.4, and nine in ten within 1.1."}, "notes": ["A Grüneisen parameter is −d ln ν/d ln V, and a slope is that times the frequency over the bulk modulus, both at zero pressure and 0 K.", "In our tests, two codes' Grüneisen parameters differed by up to 0.15 for lines above 170 cm⁻¹, and mostly by up to 0.4 for those from 90 to 150, and none under 90 was compared. For a line near 90 cm⁻¹ that pressure softens fast, they were −5.9 and −4.4.", "Polar modes are taken at their transverse frequencies.", "The values leave out spin–orbit coupling.", "The remaining notes are on the crystal's structure and ground state.", "In a wide-gap oxide of Ti, V, Nb, Ta, Mo or W, the gap in r²SCAN is typically 0 to 15% below the measured edge of absorption, by our tests."], "values": {"highest_mode_slope_cm-1_per_GPa": 3.1, "highest_mode_gruneisen_parameter": 0.42, "least_gruneisen_parameter_of_modes_from_50_cm-1": 0.26, "modes": [{"frequency_cm-1": 150, "symmetry": "E", "allowed_in": "Raman and infrared", "gruneisen_parameter": 1.2, "slope_cm-1_per_GPa": 1.5, "kinetic_energy_and_motion": "O 61%, Ta 19%, Nb 18%"}, {"frequency_cm-1": 201, "symmetry": "A", "allowed_in": "Raman and infrared", "gruneisen_parameter": 0.91, "slope_cm-1_per_GPa": 1.5, "kinetic_energy_and_motion": "Li 35%, Ta 28%, Nb 21%"}, {"frequency_cm-1": 216, "symmetry": "E", "allowed_in": "Raman and infrared", "gruneisen_parameter": 0.5, "slope_cm-1_per_GPa": 0.9, "kinetic_energy_and_motion": "O 55%, Nb 19%, Ta 17%"}, {"frequency_cm-1": 233, "symmetry": "A", "allowed_in": "Raman and infrared", "gruneisen_parameter": 0.31, "slope_cm-1_per_GPa": 0.6, "kinetic_energy_and_motion": "O 69%, Nb 16%"}, {"frequency_cm-1": 261, "symmetry": "E", "allowed_in": "Raman and infrared", "gruneisen_parameter": 1.29, "slope_cm-1_per_GPa": 2.7, "kinetic_energy_and_motion": "O 90%"}, {"frequency_cm-1": 270, "symmetry": "A", "allowed_in": "Raman and infrared", "gruneisen_parameter": 3.1, "slope_cm-1_per_GPa": 6.8, "kinetic_energy_and_motion": "Li 89%"}, {"frequency_cm-1": 304, "symmetry": "A", "allowed_in": "Raman and infrared", "gruneisen_parameter": 1.99, "slope_cm-1_per_GPa": 4.8, "kinetic_energy_and_motion": "O 47%, Li 37%"}, {"frequency_cm-1": 321, "symmetry": "E", "allowed_in": "Raman and infrared", "gruneisen_parameter": 1.69, "slope_cm-1_per_GPa": 4.4, "kinetic_energy_and_motion": "O 47%, Li 23%, Nb 21%"}, {"frequency_cm-1": 355, "symmetry": "A", "allowed_in": "Raman and infrared", "gruneisen_parameter": 2.08, "slope_cm-1_per_GPa": 6.0, "kinetic_energy_and_motion": "O 96%"}, {"frequency_cm-1": 361, "symmetry": "E", "allowed_in": "Raman and infrared", "gruneisen_parameter": 3.73, "slope_cm-1_per_GPa": 10.8, "kinetic_energy_and_motion": "Li 73%, O 24%"}, {"frequency_cm-1": 379, "symmetry": "E", "allowed_in": "Raman and infrared", "gruneisen_parameter": 3.52, "slope_cm-1_per_GPa": 10.7, "kinetic_energy_and_motion": "Li 81%"}, {"frequency_cm-1": 398, "symmetry": "A", "allowed_in": "Raman and infrared", "gruneisen_parameter": 1.61, "slope_cm-1_per_GPa": 5.2, "kinetic_energy_and_motion": "O 66%, Nb 19%"}, {"frequency_cm-1": 446, "symmetry": "E", "allowed_in": "Raman and infrared", "gruneisen_parameter": 0.78, "slope_cm-1_per_GPa": 2.8, "kinetic_energy_and_motion": "O 98%"}, {"frequency_cm-1": 458, "symmetry": "A", "allowed_in": "Raman and infrared", "gruneisen_parameter": 0.7, "slope_cm-1_per_GPa": 2.6, "kinetic_energy_and_motion": "O 79%, Li 16%"}, {"frequency_cm-1": 580, "symmetry": "E", "allowed_in": "Raman and infrared", "gruneisen_parameter": 0.82, "slope_cm-1_per_GPa": 3.8, "kinetic_energy_and_motion": "O 96%; stretches Nb–O and Ta–O"}, {"frequency_cm-1": 609, "symmetry": "A", "allowed_in": "Raman and infrared", "gruneisen_parameter": 0.26, "slope_cm-1_per_GPa": 1.2, "kinetic_energy_and_motion": "O 98%; stretches Ta–O and Nb–O"}, {"frequency_cm-1": 664, "symmetry": "E", "allowed_in": "Raman and infrared", "gruneisen_parameter": 0.66, "slope_cm-1_per_GPa": 3.5, "kinetic_energy_and_motion": "O 91%; stretches Ta–O and Nb–O"}, {"frequency_cm-1": 902, "symmetry": "A", "allowed_in": "Raman and infrared", "gruneisen_parameter": 0.42, "slope_cm-1_per_GPa": 3.1, "kinetic_energy_and_motion": "O 99%; stretches Ta–O and Nb–O"}], "bulk_modulus_GPa": 124, "percent_change_of_axes_for_1_percent_of_volume": {"a": 0.37, "c": 0.25}}, "structure": {"cell": {"a": 5.136, "c": 13.84}, "sites": [["Li", "3a", 0, 0, 0], ["Li", "3a", 0, 0, 0.4965], ["Ta", "3a", 0, 0, 0.7152], ["Nb", "3a", 0, 0, 0.2159], ["O", "9b", 0.0456, 0.3437, 0.7814], ["O", "9b", 0.0466, 0.7029, 0.2817]], "relaxed_in": "r²SCAN", "starting_structure": "an ordered model of a disordered alloy, made by putting other elements into a structure from the Materials Project or the Crystallography Open Database and relaxing it with the learned potential PET-OMat"}, "ground_state": {"method": "r²SCAN", "program": "dft", "energy_above_hull_meV_per_atom": 2, "magnetic_order": "none"}, "notes_on_the_results": {"notes": ["A separate calculation of its harmonic spectrum, by frozen waves, found no imaginary mode at its own wavevectors."]}, "run_times": {"this_property": ["r²SCAN relaxation in a fixed cell, 5 runs (10 atoms, 432 k-points): from 5 s (2 steps) to 14 s (6 steps) on 16 vCPUs (AMD EPYC), summing to 52 s.", "r²SCAN DFPT Γ-point phonons with their ground state, 3 runs (10 atoms, 98 k-points): 9 to 12 s each on 16 vCPUs (AMD EPYC), summing to 31 s.", "Together these used 22 vCPU-minutes."]}}